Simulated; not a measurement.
{"formula": "SrFeF5", "space_group": "C2/c", "property": "band gap and magnetic moments under pressure", "method": {"name": "r²SCAN+U (U = 2.5 eV on Fe), from cells of slightly less and more volume with the shape and atoms relaxed, at 0 K", "program": "dft", "known_error": "In our tests of r²SCAN on nine mostly stiff crystals without moments, the gap's dE/d ln V was on average 1.0 eV from the measured one and its dE/dP 7 meV per GPa, though a soft crystal's error per GPa can be many times that, and those tests say nothing of a magnet's slopes."}, "notes": ["The remaining notes are on the crystal's structure and ground state.", "In our tests on five chlorides and bromides, the gap in r²SCAN with a U was up to 1.5 eV too narrow. We have tested no fluoride, whose gap may be several eV too narrow.", "r²SCAN+U can choose the wrong magnetic order, or give one to a crystal that really has none."], "caution": "Some of these results are doubtful; see the notes after them.", "structure": {"cell": {"a": 9.372, "b": 6.726, "c": 7.866, "beta": 114.91}, "sites": [["Sr", "4e", 0, 0.4533, 0.25], ["Fe", "4a", 0, 0, 0], ["F", "4e", 0, 0.064, 0.25], ["F", "8f", 0.0113, 0.2866, 0.9729], ["F", "8f", 0.2209, 0.0184, 0.613]], "relaxed_in": "r²SCAN+U (U = 2.5 eV on Fe)", "starting_structure": "a calculated one from the Alexandria database"}, "values": {"gap_slope_with_pressure_meV_per_GPa": -2.6, "gap_slope_with_log_volume_eV": 0.17, "least_direct_gap_slope_with_log_volume_eV": 0.17, "log_moment_slope_with_log_volume": 0.02, "hydrostatic_bulk_modulus_GPa": 66.7}, "ground_state": {"method": "r²SCAN+U", "program": "dft", "energy_above_hull_meV_per_atom": 32, "band_gap_eV": 3.64, "magnetic_order": "antiferromagnetic"}, "notes_on_the_results": {"notes": ["With 2% less and more volume (steps of 0.02 in ln V), and the shape and atoms relaxed, in the same magnetic order, the pressure changes by +1.33 and −1.34 GPa, which is a bulk modulus of 66.7 GPa. Each 1% of volume changes a by 0.23%, b by 0.39% and c by 0.32%, and the angles too.", "The r²SCAN+U gap changes by −3 meV when squeezed and by +4 meV when stretched, so dE/d ln V is 0.17 eV and dE/dP is −2.6 meV per GPa.", "The gap stays direct, so the least direct gap has nearly the same slope.", "The integral of the spin density's size, which is 0.70 μB per atom, changes by −0.05% when squeezed and by +0.04% when stretched, so d ln m/d ln V is 0.02.", "A slope of under 1 eV in the volume is within the method's error, so even its sign is unsure.", "The remaining notes are on the crystal's structure and ground state.", "The crystal lies 32 meV per atom above another structure of this formula, a measured one (COD 1525539) in space group P2_1/c."]}, "run_times": {"this_property": ["r²SCAN+U relaxation in a fixed cell, 9 runs (14 atoms, 196 k-points, spin-polarised): from 26 s (2 steps) to 62 s (5 steps) on 16 vCPUs (AMD EPYC), summing to 6.0 min.", "r²SCAN+U single point with band energies, 3 runs (14 atoms, 196 k-points, spin-polarised): from 26 s (bands at 100 k-points) to 30 s (bands at 95 k-points) on 16 vCPUs (AMD EPYC), summing to 82 s.", "Together these used 2.0 vCPU-hours."]}}